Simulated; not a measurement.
{"formula": "Ho3WB7", "space_group": "Cmcm", "property": "electric field gradients and quadrupole couplings", "method": {"name": "r²SCAN", "program": "our DFT code", "known_error": "In our tests on 74 crystals, 83 quadrupole couplings of various elements lay typically 10% from the measured ones, and within 25% four times in five, though small ones can be far off."}, "notes": ["The gradients are for atoms at rest. Vzz is the tensor's principal value of largest size. A coupling is the size of eQVzz/h, for the isotope's tabulated quadrupole moment Q (Stone, IAEA, INDC(NDS)-0833, 2021). A site's number counts its element's sites in the structure's order.", "Spin–orbit coupling is left out, which can move the gradients at and beside W. In our tests it moved some heavy elements' by next to nothing, and Bi's in Bi₂Se₃ by over half.", "We haven't compared a gradient at W with measurement, so the known error doesn't cover it.", "In our tests on five metals of lanthanides with 4f in the core, each relaxed in both codes, our DFT code's and VASP's gradients at atoms other than the lanthanide and Pt differed by up to a quarter, and small ones and their asymmetries by more.", "Any hyperfine field from the 4f moments of Ho is left out.", "The remaining notes are on the crystal's structure and ground state.", "Ho is calculated as trivalent, with its 4f electrons held in the core, so their moment and levels are left out. Its PAW file is pslibrary's, regenerated with an added f projector that was set by agreement with VASP.", "The ground state's values with spin–orbit coupling are our DFT code's without it, plus the changes that VASP finds in r²SCAN, since our DFT code can't add it with our PAW files that hold 4f electrons in the core."], "caution": "Some of these results are doubtful; see the notes after them.", "values": {"sites": {"Ho1": {"Vzz_1e21_V_per_m2": null}, "Ho2": {"Vzz_1e21_V_per_m2": null}, "W": {"Vzz_1e21_V_per_m2": 23.2, "asymmetry": 0.14}, "B1": {"Vzz_1e21_V_per_m2": 0.12, "asymmetry": 0.56, "Vzz_axis": "along c", "isotope": "11B", "quadrupole_coupling_size_MHz": 0.117, "highest_NQR_line_MHz": 0.061}, "B2": {"Vzz_1e21_V_per_m2": 0.42, "asymmetry": 0.1, "Vzz_axis": "along a", "isotope": "11B", "quadrupole_coupling_size_MHz": 0.417, "highest_NQR_line_MHz": 0.209}, "B3": {"Vzz_1e21_V_per_m2": 0.59, "asymmetry": 0.6, "Vzz_axis": "at 88° to its shortest bond (to B)", "isotope": "11B", "quadrupole_coupling_size_MHz": 0.575, "highest_NQR_line_MHz": 0.305}, "B4": {"Vzz_1e21_V_per_m2": 0.34, "asymmetry": 0.73, "Vzz_axis": "along b", "isotope": "11B", "quadrupole_coupling_size_MHz": 0.331, "highest_NQR_line_MHz": 0.179}}}, "structure": {"cell": {"a": 3.447, "b": 15.884, "c": 9.436}, "sites": [["Ho", "4c", 0, 0.244, 0.25], ["Ho", "8f", 0, 0.1068, 0.56], ["W", "4c", 0, 0.0534, 0.25], ["B", "4c", 0, 0.4549, 0.25], ["B", "8f", 0, 0.2723, 0.5337], ["B", "8f", 0, 0.3652, 0.6472], ["B", "8f", 0, 0.4806, 0.5919]], "relaxed_in": "r²SCAN", "starting_structure": "a calculated one from the Materials Project"}, "ground_state": {"method": "r²SCAN", "program": "our DFT code", "energy_above_hull_meV_per_atom": 0, "magnetic_order_without_4f_moments": "none"}, "notes_on_the_results": {"notes": ["In 10²¹ V/m², Vzz comes out as +11.5 (asymmetry 0.16) at Ho1 and −7.54 (asymmetry 0.80) at Ho2. That isn't given as a value, since the 4f electrons are frozen as a round shell, which leaves out their own gradient.", "By Löwdin's projections, B2's p orbital along the axis of Vzz holds 0.80 electrons, and the two across it 0.88 each on average; B3's p orbital along the axis of Vzz holds 0.78 electrons, and the two across it 0.88 each on average; B4's p orbital along the axis of Vzz holds 0.81 electrons, and the two across it 0.88 each on average. These counts move charge from anions to cations, so they compare only between sites with like neighbours, and to about 0.03 electron. In our tests an imbalance of under 0.2 electron followed the gradient poorly.", "At W, a coarser mesh of k-points may change the gradient by up to a quarter, or by 0.04 × 10²¹ V/m² where it is small."]}, "run_times": {"this_property": ["Our DFT code, r²SCAN single point with electric field gradients, 2 runs (22 atoms): 14 s (432 k-points) and 21 s (800 k-points) on 16 vCPUs (AMD EPYC).", "Our DFT code, r²SCAN single point (22 atoms, 432 k-points): 20 s on 16 vCPUs (AMD EPYC).", "Together these used 15 vCPU-minutes."]}}